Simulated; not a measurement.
{"formula": "BiGa2BO6", "space_group": "C2/c", "property": "infrared spectrum", "method": {"name": "r²SCAN, from the harmonic vibrations at Γ and the Born charges", "program": "dft", "known_error": "In our tests of r²SCAN on 200 measured infrared and Raman lines of 41 crystals, half of the frequencies were within 1.6% and nine in ten within 7%, soft ones worst, but no intensity was compared with a measurement."}, "notes": ["By symmetry, the optical modes are 14Ag + 16Bg, seen in Raman spectra alone; and 13Au + 14Bu, seen in infrared spectra alone.", "Only a few kinds of bond are examined in naming a mode's motion, so it may also stretch others.", "The lines are at their harmonic, transverse frequencies, and a negative one is imaginary. Stability away from Γ wasn't calculated. Intensities are areas, averaged over directions and for a mole of the formula as it's written. A relative one has the largest as 100, and is null where symmetry forbids the line. Brackets give the direction of the field that is absorbed. Only the main shares of the kinetic energy are given.", "The values leave out spin–orbit coupling.", "The remaining notes are on the crystal's structure and ground state.", "With spin–orbit coupling a gap in r²SCAN is usually too narrow, so it needn't be nearer the real one than the gap without."], "caution": "Some of these results are doubtful; see the notes after them.", "structure": {"cell": {"a": 10.525, "b": 8.685, "c": 6.043, "beta": 118.98}, "sites": [["Bi", "4e", 0, 0.1874, 0.25], ["Ga", "8f", 0.2026, 0.4325, 0.1399], ["B", "4e", 0, 0.8187, 0.25], ["O", "8f", 0.0853, 0.2694, 0.9799], ["O", "8f", 0.0987, 0.0841, 0.6978], ["O", "8f", 0.1662, 0.4106, 0.4136]], "relaxed_in": "r²SCAN", "starting_structure": "a calculated one from the Alexandria database"}, "values": {"infrared_active_lines": 27, "strongest_line_cm-1": null, "as_calculated_for_the_unstable_structure": {"strongest_line_cm-1": 1017, "its_intensity_km_per_mol": 1382, "total_intensity_km_per_mol": 8826, "highest_polar_longitudinal_frequency_cm-1": 1102, "lines": [{"frequency_cm-1": -72, "symmetry": "Bg", "relative_intensity": null, "raman_active": true, "kinetic_energy": "O 61%, Ga 23%"}, {"frequency_cm-1": 45, "symmetry": "Bg", "relative_intensity": null, "raman_active": true, "kinetic_energy": "Bi 79%, O 18%"}, {"frequency_cm-1": 61, "symmetry": "Au (∥ b)", "relative_intensity": 20, "raman_active": false, "kinetic_energy": "Bi 45%, Ga 32%, O 22%"}, {"frequency_cm-1": 61, "symmetry": "Ag", "relative_intensity": null, "raman_active": true, "kinetic_energy": "Bi 92%"}, {"frequency_cm-1": 71, "symmetry": "Bu (⊥ b)", "relative_intensity": 14, "raman_active": false, "kinetic_energy": "Bi 43%, O 34%, Ga 22%"}, {"frequency_cm-1": 94, "symmetry": "Bu (⊥ b)", "relative_intensity": 5, "raman_active": false, "kinetic_energy": "O 69%, Bi 20%"}, {"frequency_cm-1": 95, "symmetry": "Bg", "relative_intensity": null, "raman_active": true, "kinetic_energy": "O 47%, Bi 34%, Ga 18%"}, {"frequency_cm-1": 105, "symmetry": "Bu (⊥ b)", "relative_intensity": 10, "raman_active": false, "kinetic_energy": "O 39%, Bi 34%, Ga 27%"}, {"frequency_cm-1": 106, "symmetry": "Ag", "relative_intensity": null, "raman_active": true, "kinetic_energy": "Ga 70%, O 26%"}, {"frequency_cm-1": 108, "symmetry": "Bg", "relative_intensity": null, "raman_active": true, "kinetic_energy": "Bi 60%, O 37%"}, {"frequency_cm-1": 152, "symmetry": "Bg", "relative_intensity": null, "raman_active": true, "kinetic_energy": "O 60%, Ga 35%"}, {"frequency_cm-1": 173, "symmetry": "Ag", "relative_intensity": null, "raman_active": true, "kinetic_energy": "Ga 62%, O 34%"}, {"frequency_cm-1": 189, "symmetry": "Au (∥ b)", "relative_intensity": 4, "raman_active": false, "kinetic_energy": "O 68%, Ga 24%"}, {"frequency_cm-1": 189, "symmetry": "Ag", "relative_intensity": null, "raman_active": true, "kinetic_energy": "O 50%, Ga 46%"}, {"frequency_cm-1": 198, "symmetry": "Bu (⊥ b)", "relative_intensity": 31, "raman_active": false, "kinetic_energy": "O 71%, Ga 25%"}, {"frequency_cm-1": 212, "symmetry": "Bg", "relative_intensity": null, "raman_active": true, "kinetic_energy": "O 55%, Ga 40%"}, {"frequency_cm-1": 216, "symmetry": "Au (∥ b)", "relative_intensity": 8, "raman_active": false, "kinetic_energy": "O 69%, Ga 30%"}, {"frequency_cm-1": 219, "symmetry": "Bu (⊥ b)", "relative_intensity": 34, "raman_active": false, "kinetic_energy": "O 65%, Ga 31%"}, {"frequency_cm-1": 243, "symmetry": "Bu (⊥ b)", "relative_intensity": 4, "raman_active": false, "kinetic_energy": "Ga 68%, O 27%"}, {"frequency_cm-1": 247, "symmetry": "Au (∥ b)", "relative_intensity": 10, "raman_active": false, "kinetic_energy": "O 60%, Ga 39%"}, {"frequency_cm-1": 251, "symmetry": "Ag", "relative_intensity": null, "raman_active": true, "kinetic_energy": "O 50%, Ga 50%"}, {"frequency_cm-1": 262, "symmetry": "Bg", "relative_intensity": null, "raman_active": true, "kinetic_energy": "Ga 81%, O 16%"}, {"frequency_cm-1": 274, "symmetry": "Au (∥ b)", "relative_intensity": 3, "raman_active": false, "kinetic_energy": "Ga 62%, O 38%"}, {"frequency_cm-1": 280, "symmetry": "Bg", "relative_intensity": null, "raman_active": true, "kinetic_energy": "O 80%"}, {"frequency_cm-1": 299, "symmetry": "Bu (⊥ b)", "relative_intensity": 20, "raman_active": false, "kinetic_energy": "O 88%", "motion": "turns BO₄ groups"}, {"frequency_cm-1": 305, "symmetry": "Ag", "relative_intensity": null, "raman_active": true, "kinetic_energy": "O 89%"}, {"frequency_cm-1": 326, "symmetry": "Bg", "relative_intensity": null, "raman_active": true, "kinetic_energy": "O 57%, Ga 39%"}, {"frequency_cm-1": 332, "symmetry": "Ag", "relative_intensity": null, "raman_active": true, "kinetic_energy": "O 77%, Ga 22%"}, {"frequency_cm-1": 340, "symmetry": "Au (∥ b)", "relative_intensity": 28, "raman_active": false, "kinetic_energy": "O 55%, Ga 40%"}, {"frequency_cm-1": 407, "symmetry": "Bu (⊥ b)", "relative_intensity": 49, "raman_active": false, "kinetic_energy": "O 88%"}, {"frequency_cm-1": 423, "symmetry": "Ag", "relative_intensity": null, "raman_active": true, "kinetic_energy": "O 87%"}, {"frequency_cm-1": 448, "symmetry": "Au (∥ b)", "relative_intensity": 7, "raman_active": false, "kinetic_energy": "O 80%, Ga 19%"}, {"frequency_cm-1": 472, "symmetry": "Ag", "relative_intensity": null, "raman_active": true, "kinetic_energy": "O 97%", "motion": "bends BO₄ groups"}, {"frequency_cm-1": 482, "symmetry": "Bg", "relative_intensity": null, "raman_active": true, "kinetic_energy": "O 72%, Ga 27%", "motion": "stretches Ga–O"}, {"frequency_cm-1": 488, "symmetry": "Bu (⊥ b)", "relative_intensity": 22, "raman_active": false, "kinetic_energy": "O 78%, Ga 18%"}, {"frequency_cm-1": 491, "symmetry": "Au (∥ b)", "relative_intensity": 5, "raman_active": false, "kinetic_energy": "O 91%"}, {"frequency_cm-1": 522, "symmetry": "Bg", "relative_intensity": null, "raman_active": true, "kinetic_energy": "O 82%", "motion": "stretches Ga–O"}, {"frequency_cm-1": 543, "symmetry": "Ag", "relative_intensity": null, "raman_active": true, "kinetic_energy": "O 90%", "motion": "bends BO₄ groups"}, {"frequency_cm-1": 558, "symmetry": "Au (∥ b)", "relative_intensity": 6, "raman_active": false, "kinetic_energy": "O 94%", "motion": "bends BO₄ groups"}, {"frequency_cm-1": 618, "symmetry": "Bg", "relative_intensity": null, "raman_active": true, "kinetic_energy": "O 89%", "motion": "bends BO₄ groups"}, {"frequency_cm-1": 636, "symmetry": "Bu (⊥ b)", "relative_intensity": 17, "raman_active": false, "kinetic_energy": "O 72%, B 18%", "motion": "bends BO₄ groups"}, {"frequency_cm-1": 649, "symmetry": "Au (∥ b)", "relative_intensity": 28, "raman_active": false, "kinetic_energy": "O 93%", "motion": "stretches Ga–O"}, {"frequency_cm-1": 672, "symmetry": "Ag", "relative_intensity": null, "raman_active": true, "kinetic_energy": "O 86%", "motion": "stretches Ga–O"}, {"frequency_cm-1": 686, "symmetry": "Bg", "relative_intensity": null, "raman_active": true, "kinetic_energy": "O 81%, B 18%", "motion": "stretches Ga–O"}, {"frequency_cm-1": 693, "symmetry": "Bu (⊥ b)", "relative_intensity": 28, "raman_active": false, "kinetic_energy": "O 87%", "motion": "stretches Ga–O"}, {"frequency_cm-1": 706, "symmetry": "Au (∥ b)", "relative_intensity": 25, "raman_active": false, "kinetic_energy": "O 72%, B 27%", "motion": "bends BO₄ groups"}, {"frequency_cm-1": 731, "symmetry": "Ag", "relative_intensity": null, "raman_active": true, "kinetic_energy": "O 83%", "motion": "bends BO₄ groups"}, {"frequency_cm-1": 769, "symmetry": "Bu (⊥ b)", "relative_intensity": 28, "raman_active": false, "kinetic_energy": "O 64%, B 33%", "motion": "bends BO₄ groups"}, {"frequency_cm-1": 781, "symmetry": "Bg", "relative_intensity": null, "raman_active": true, "kinetic_energy": "O 74%, B 19%", "motion": "bends BO₄ groups"}, {"frequency_cm-1": 882, "symmetry": "Bg", "relative_intensity": null, "raman_active": true, "kinetic_energy": "B 70%, O 30%", "motion": "stretches B–O antisymmetrically"}, {"frequency_cm-1": 883, "symmetry": "Ag", "relative_intensity": null, "raman_active": true, "kinetic_energy": "B 53%, O 47%", "motion": "stretches B–O antisymmetrically"}, {"frequency_cm-1": 884, "symmetry": "Bu (⊥ b)", "relative_intensity": 74, "raman_active": false, "kinetic_energy": "B 66%, O 34%", "motion": "stretches B–O antisymmetrically"}, {"frequency_cm-1": 912, "symmetry": "Au (∥ b)", "relative_intensity": 18, "raman_active": false, "kinetic_energy": "O 62%, B 36%", "motion": "stretches B–O"}, {"frequency_cm-1": 978, "symmetry": "Ag", "relative_intensity": null, "raman_active": true, "kinetic_energy": "O 82%, B 17%", "motion": "stretches B–O"}, {"frequency_cm-1": 989, "symmetry": "Au (∥ b)", "relative_intensity": 39, "raman_active": false, "kinetic_energy": "O 75%, B 23%", "motion": "stretches B–O"}, {"frequency_cm-1": 1015, "symmetry": "Bg", "relative_intensity": null, "raman_active": true, "kinetic_energy": "B 60%, O 40%", "motion": "stretches B–O antisymmetrically"}, {"frequency_cm-1": 1017, "symmetry": "Bu (⊥ b)", "relative_intensity": 100, "raman_active": false, "kinetic_energy": "B 59%, O 40%", "motion": "stretches B–O antisymmetrically"}]}}, "ground_state": {"method": "r²SCAN", "program": "dft", "energy_above_hull_meV_per_atom": 83, "magnetic_order": "none"}, "notes_on_the_results": {"notes": ["No line or strength counts as a value, since the structure is unstable.", "The Born charges, as means over directions and each element's atoms, are 4.84 for Bi, 2.90 for Ga, 2.60 for B and −2.21 for O. A line's dipole needn't follow from the mean Born charges, since their principal values run from 3.70 to 5.62 for Bi, from 2.22 to 3.43 for Ga, from 2.09 to 3.36 for B and from −3.05 to −0.97 for O.", "An imaginary frequency means that in r²SCAN the crystal would distort along that vibration. Moving the atoms along the vibration at 72i cm⁻¹ would lower the space group to P-1.", "The remaining notes are on the crystal's structure and ground state.", "Without spin–orbit coupling, a wide gap in r²SCAN of an oxide of Bi is typically within about 10% of the measured edge of absorption."]}, "run_times": {"this_property": ["r²SCAN DFPT Γ-point phonons, permittivity and Born charges with their ground state (20 atoms, 45 k-points, further k-points of its own for the field's response): 49 s on 16 vCPUs (Intel Xeon)."]}}